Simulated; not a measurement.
{"formula": "SrCaLa2Ir", "space_group": "P4/mmm", "property": "electric field gradients and quadrupole couplings", "method": {"name": "r²SCAN", "program": "dft", "known_error": "These runs use's own PAW data, which differ from the ground state's."}, "notes": ["The gradients are for atoms at rest. Vzz is the tensor's principal value of largest size. A coupling is the size of eQVzz/h, for the isotope's tabulated quadrupole moment Q (Stone, IAEA, INDC(NDS)-0833, 2021).", "Spin–orbit coupling is left out, which can move the gradients at and beside Ir. In our tests it moved some heavy elements' by next to nothing, and Bi's in Bi₂Se₃ by over half."], "caution": "Some of these results are doubtful; see the notes after them.", "structure": {"cell": {"a": 5.649, "c": 5.954}, "sites": [["Sr", "1a", 0, 0, 0], ["Ca", "1c", 0.5, 0.5, 0], ["La", "2e", 0, 0.5, 0.5], ["Ir", "1d", 0.5, 0.5, 0.5]], "relaxed_in": "r²SCAN", "starting_structure": "a calculated one from the Alexandria database"}, "values": {"sites": {"Sr": {"Vzz_1e21_V_per_m2": -0.61, "asymmetry": 0.0, "isotope": "87Sr", "quadrupole_coupling_size_MHz": 4.51, "highest_NQR_line_MHz": 0.752}, "Ca": {"Vzz_1e21_V_per_m2": -6.32, "asymmetry": 0.0, "isotope": "43Ca", "quadrupole_coupling_size_MHz": 6.24, "highest_NQR_line_MHz": 1.34}, "La": {"Vzz_1e21_V_per_m2": -7.36, "asymmetry": 0.44, "isotope": "139La", "quadrupole_coupling_size_MHz": 36.7, "highest_NQR_line_MHz": 7.7}, "Ir": {"Vzz_1e21_V_per_m2": -37.2, "asymmetry": 0.0, "Vzz_axis": "along c (towards a neighbouring Ca)", "isotope": "191Ir", "quadrupole_coupling_size_MHz": 733, "highest_NQR_line_MHz": 367}}}, "ground_state": {"method": "r²SCAN", "program": "dft", "energy_above_hull_meV_per_atom": 40, "magnetic_order": null}, "notes_on_the_results": {"notes": ["By Löwdin's projections in the DFT code, Ir's d orbitals hold 8.13 electrons, and dxy + dx²−y² − (dxz + dyz)/2 − dz² is −0.14, with z along the axis of Vzz. These counts move charge from anions to cations, so they compare only between sites with like neighbours, and to about 0.03 electron. A positive imbalance makes Vzz more positive, but uneven p orbitals, which aren't counted, often outweigh it.", "The gradient at Ir is less sure than the known error says.", "At Sr, Ca and La, a coarser mesh of k-points may change the gradient by up to a quarter, or by 0.04 × 10²¹ V/m² where it is small."]}, "run_times": {"this_property": ["r²SCAN single point with electric field gradients (5 atoms, 2,178 k-points): 2.2 min on 4 vCPUs (Intel Xeon).", "r²SCAN single point with electric field gradients on a coarser k-mesh as a check (5 atoms, 972 k-points): 43 s on 4 vCPUs (Intel Xeon).", "r²SCAN single point (5 atoms, 490 k-points): 14 s on 4 vCPUs (AMD EPYC).", "Together these used 13 vCPU-minutes."]}}